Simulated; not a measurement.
{"formula": "Hf3Rh2C2", "space_group": "I4/mmm", "property": "plasma frequency and Fermi velocity", "method": {"name": "r²SCAN", "program": "The DFT code and BoltzTraP2 26.3.1", "known_error": "In our tests on 28 metals, its plasma frequencies missed the measured ones by 13% in the median and were mostly too high, most of all in the magnets Fe and FeSn, at 1.7 and 2.6 times the measured."}, "notes": ["The sums over the Fermi surface are at 300 K, without spin–orbit coupling. The plasma frequency is Drude's, unscreened. All electrons are taken to have one mean free path λ, which isn't calculated. Correlations that make electrons heavier are left out."], "caution": "Some of these results are doubtful; see the notes after them.", "values": {"plasma_frequency_eV": 3.39, "rms_fermi_velocity_1e5_m_per_s": 5.55, "resistivity_times_mean_free_path_1e-16_ohm_m2": 25.4, "lowest_plasma_frequency_eV": 0.97, "highest_plasma_frequency_eV": 4.09, "resistivity_times_mean_free_path_along_best_axis_1e-16_ohm_m2": 17.6, "resistivity_times_mean_free_path_along_worst_axis_1e-16_ohm_m2": 236}, "structure": {"cell": {"a": 3.255, "c": 18.705}, "sites": [["Hf", "2a", 0, 0, 0], ["Hf", "4e", 0, 0, 0.1897], ["Rh", "4e", 0, 0, 0.4208], ["C", "4e", 0, 0, 0.3085]], "relaxed_in": "r²SCAN", "starting_structure": "a calculated one, made by putting other elements into a structure from the Materials Project or the Crystallography Open Database and relaxing it with the learned potential PET-OMat"}, "ground_state": {"method": "r²SCAN", "program": "dft", "energy_above_hull_meV_per_atom": 34, "magnetic_order": "none"}, "notes_on_the_results": {"notes": ["The plasma frequency is 4.09 eV in the ab plane and 0.97 along c, with a root mean square of 3.39. On their own k-mesh, these sums have 0.20 states per eV and atom at the Fermi level.", "The resistivity times λ is 17.6 × 10⁻¹⁶ Ω m² in the ab plane and 236 along c, with a harmonic mean of 25.4.", "A check of the slopes at some points suggests that the interpolation makes the plasma frequency about 4% too low."]}, "run_times": {"this_property": ["r²SCAN single point with band energies, 2 runs (7 atoms, 576 k-points): 15 s (bands at 87 k-points) and 21 s (bands at 198 k-points) on 4 vCPUs (AMD EPYC).", "r²SCAN single point with band energies, 14 runs (7 atoms, 576 k-points): from 9 s (bands at 320 k-points) to 22 s (bands at 1,990 k-points) on 16 vCPUs (AMD EPYC), summing to 3.6 min.", "BoltzTraP2, band interpolation and Boltzmann transport, 4 runs (7 atoms, 5 bands): from 7 s (87 irreducible k-points) to 19 s (1,223 irreducible k-points) on 4 vCPUs (AMD EPYC), summing to 42 s.", "BoltzTraP2, band interpolation and Boltzmann transport, 2 runs (7 atoms, 5 bands): 73 s (3,553 irreducible k-points) and 8.6 min (9,951 irreducible k-points) on 32 vCPUs (AMD EPYC).", "Together these used 6.3 vCPU-hours."]}}